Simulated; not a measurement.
{"fragment": "I", "formula": "I", "covered_by": "Mo*, 24 in the cell, or 17.7 a nm²", "face": "Mo₃Si(110)", "about": "Part of a network of reactions for the thermal atomic layer deposition of Mo3Si on itself. The slab was cut from the crystal at rev-vdW-DF2's lattice (a = 4.891 Å), and is 6.7 Å thick, with its lowest 44% of atoms held and Si outermost. In rev-vdW-DF2 it had the lowest surface energy of 15 endings of 5 low-index faces that aren't polar, each in its smallest cell, at chemical potentials midway between those of the film's equilibria with its two neighbouring solids. In rev-vdW-DF2's tests of this slab with Cl, CO and an adatom, a finer k-mesh than the energies' moved an energy of adsorption by up to 0.008 eV (0.5%), a wider cell (where the site was the same) by 0.005 eV (0.3%), and more held layers by 0.05 eV (3.1%), where the percentages are of those energies' mean size.", "method": "Plane-wave PAW DFT in our DFT code. rev-vdW-DF2 made the structures and vibrations, from starts that learned potentials proposed, and r²SCAN+rVV10, optB88-vdW and RPBE are single points on those structures. optB88-vdW is close kin to rev-vdW-DF2, so their agreement shows little. RPBE has no dispersion, so it binds large fragments too weakly, to the slab and to each other. A star marks what is adsorbed. Energies are electronic, with no zero-point energy unless they say so. PET-MAD ran with D3 dispersion. The slab is Mo48Si24, with its lowest 32 atoms held, in a cell of 1.35 nm² by 25 Å, with a dipole correction. Its k-mesh is 2×2 shifted for structures and 3×3 shifted for energies, which are extrapolated from a Gaussian smearing of 0.2 eV. Each energy had a search for lower electronic states. rev-vdW-DF2's also tested for a magnet, and the other methods have spin only where it found one. In a bond or a structure the slab's atoms are marked (s) and the layer's (l), and z is from the slab's highest atom under the layer alone. Atoms count as bonded within 1.22 times the sum of their covalent radii plus 0.1 Å, and hollows of different stacking aren't told apart. Wavenumbers are with the slab held still, so by the reduced mass the stretch of a bond to one of its atoms is too low, by up to about half where that atom is much the lighter. The layer is held still too, so the stretch of a heavy atom's bond to one of its light atoms can be several times too low. The layer serves as the surface. Its atoms stay near their places in the lowest arrangement found in which all touch the slab, and none of the slab's moves by over about 1.8 Å. Each energy is taken against that layer alone. Whatever the equation names is added to the whole layer. Whether such a layer would form, or last at a process's temperature, isn't tested here.", "the_layer_alone_in_rev-vdW-DF2": {"copies_by_their_bonds": {"Mo to 3 Mo and 3 Si": 8, "Mo to 2 Mo and 2 Si": 8, "Mo to 1 Si": 8}, "contacts_of_bonding_length_between_copies": {"Mo–Mo": 80}}, "known_errors": ["Against 9 binding energies of H, O and small molecules on Ru, Rh and Ir, derived from measurements, the mean absolute error was 0.33 eV (29% of the mean size) in rev-vdW-DF2, 0.49 (43%) in r²SCAN+rVV10, 0.33 (29%) in optB88-vdW and 0.29 (25%) in RPBE. In rev-vdW-DF2, all of them were too strong. RPBE's error is mostly that of NH₃ and two alkanes, which it binds too weakly or not at all. In rev-vdW-DF2, 7 differences between them of over 0.2 eV (0.61 on average) were 25% off, and 100% had the right sign. So rev-vdW-DF2 missed our pass mark (0.2 eV and 25%, with differences under 50% off and 85% right in sign). Trends between faces are barely tested. No measured case had a halogen, a precursor or a large ligand, or was on Mo or a compound.", "That check is of clean faces. Among spectators only two values were checked, water's binding among O on Ru and CO's barrier to burning among O on Rh (with 0.44 of a layer, against the measured 0.5), and the mean absolute error was 0.18 eV (20% of the mean size) in rev-vdW-DF2, 0.33 (37%) in r²SCAN+rVV10, 0.18 (21%) in optB88-vdW and 0.27 (30%) in RPBE. These are too few for a pass.", "A lower arrangement may exist. A fragment that is no step's reactant has seldom had such a start.", "Of 161 random states and tops on covered faces, a search twice as long from another seed found one lower by over 0.1 eV for 29 (18%), by 1.12 eV at most, and only a higher one for 25. It found one for 1 of the 2 that had none.", "In 14 random cases with no spin in the narrower cells, VASP's r²SCAN+rVV10 gave the saddles' heights over their two ends within 0.008 eV of this program's on average (1.0% of their mean size), and 0.04 eV at worst."], "search": "The learned potential PET-MAD relaxed 32 starts. Another learned potential relaxed the lowest again, with more starts. DFT relaxed 3 of the proposed structures.", "reaction": "I(g) → I*", "its_energy_eV": {"covered": {"rev-vdW-DF2": -4.34, "r²SCAN+rVV10": -4.6, "optB88-vdW": -4.34, "RPBE": -3.85, "range": "0.75 eV, 18% of their mean size (0.26 eV without RPBE)", "signs": "agree"}, "clean": {"rev-vdW-DF2": -2.56, "r²SCAN+rVV10": -2.55, "optB88-vdW": -2.55, "RPBE": -2.02}}, "rise_from_the_clean_face_eV": {"rev-vdW-DF2": -1.78, "r²SCAN+rVV10": -2.04, "optB88-vdW": -1.8, "RPBE": -1.83, "range": "0.26 eV, 14% of their mean size (0.26 eV without RPBE)", "signs": "agree"}, "in_rev-vdW-DF2": {"bonded": "I to 2 Mo", "bonded_on_the_clean_face": "I to 1 Mo and 1 Si", "bonds_to_the_slab_Å": {"I1–Mo(l)": [2.79, 2.79]}, "bader_charge_e": -0.45, "work_function_eV": {"the_layer_alone": 4.19, "with_it": 4.29}, "wavenumbers_cm-1": "28 73 127", "structure_Å": "I1 0.00 0.00 4.88; Mo(l) -0.30 1.52 2.56; Mo(l) 0.30 -1.52 2.56"}, "run_times": ["a search for a fragment's layers with the learned potential PET-MAD (100 atoms): 3,486 s on 16 vCPUs (AMD EPYC).", "anneals by molecular dynamics, and relaxations with a learned potential, and not DFT (96 atoms): 92 s on one shared H100.", "relaxations with a learned potential, and not DFT, 2 runs (96 to 97 atoms): 1 to 2 s each on one shared H100.", "rev-vdW-DF2 relaxation of a slab in our DFT code, 7 runs (96 to 97 atoms): 174 to 321 s each on 16 vCPUs (AMD EPYC, Intel Xeon).", "rev-vdW-DF2 single point on a slab in our DFT code, with a search for lower electronic states, 5 runs (96 to 97 atoms): 31 to 1,713 s each on 16 vCPUs (AMD EPYC, Intel Xeon).", "a search for a fragment's poses with the learned potential PET-MAD (97 atoms): 152 s on 16 vCPUs (Intel Xeon).", "r²SCAN+rVV10 single point on a slab in our DFT code, with a search for lower electronic states, 2 runs (96 to 97 atoms): 222 to 244 s each on 16 vCPUs (AMD EPYC, Intel Xeon).", "optB88-vdW single point on a slab in our DFT code, with a search for lower electronic states, 2 runs (96 to 97 atoms): 78 to 159 s each on 16 vCPUs (AMD EPYC, Intel Xeon).", "RPBE single point on a slab in our DFT code, with a search for lower electronic states, 2 runs (96 to 97 atoms): 67 to 129 s each on 16 vCPUs (AMD EPYC, Intel Xeon).", "rev-vdW-DF2 force constants of an adsorbate by finite differences in our DFT code (97 atoms): 232 s on 16 vCPUs (Intel Xeon)."]}